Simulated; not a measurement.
{"formula": "Ni7GaB2", "space_group": "I4/mmm", "property": "magnetic ground state among collinear orders", "method": {"name": "r²SCAN", "program": "dft", "known_error": "On metals of V to Ni other than oxides and halides in our tests, it told rightly whether a magnet has a net moment or is an antiferromagnet in 82 of 96, made strong magnets' net moments 14% too large on average, and gave moments to 13 of 22 that have no magnetic order. Its competing phases and elements may have used any of our builds. Put on one zero, their energies agreed within 0.13 meV per atom in nine of ten, but about one magnetic run in fifty ended in another state."}, "notes": ["The moments are spins alone, and a site's is that within a sphere whose radius is about 0.4 of its atom's shortest bond.", "A label such as Ni1 counts that element's sites, in the structure's order."], "caution": "Some of these results are doubtful; see the notes after them.", "values": {"magnetic_order": "ferromagnetic", "kind_of_order_is_decided_in_this_method": false, "net_moment_μB_per_formula_unit": 0.38, "magnetisation_T": 0.044, "site_moments_μB": {"Ni1": 0.06, "Ni2": 0.03, "Ni3": 0.08}, "spin_polarisation_at_fermi_level_percent": -21, "list_of_orders": [{"order": "parallel spins", "energy_meV_per_magnetic_atom": -0.4}, {"order": "no moments", "energy_meV_per_magnetic_atom": 0}]}, "structure": {"cell": {"a": 3.436, "c": 16.918}, "sites": [["Ni", "2a", 0, 0, 0], ["Ni", "4d", 0, 0.5, 0.25], ["Ni", "8g", 0, 0.5, 0.1093], ["Ga", "2b", 0, 0, 0.5], ["B", "4e", 0, 0, 0.1787]], "relaxed_in": "r²SCAN", "starting_structure": "a calculated one from the Alexandria database"}, "ground_state": {"method": "r²SCAN", "program": "dft", "energy_above_hull_meV_per_atom": 62}, "notes_on_the_results": {"notes": ["By their coarse meshes of k-points, the list's energies can be several meV off.", "The polarisation is averaged over about 0.1 eV, and is negative since it favours the minority spin.", "The magnetic order is undecided, since the lowest states are too close to rank with confidence. One of them has no moments, and the values are for another. DFT often gives a metal weak moments that the real one lacks, so this one's may not be real.", "This is the lowest state found from eight collinear starts. The list's distances and energies, per magnetic atom, are from rougher runs with fewer k-points, on the structure relaxed from parallel spins. With the full k-points, and relaxed only where that promised a gain, the best other state lies 0.4 meV per magnetic atom higher. The atoms that count as magnetic here are 5/7 of the Ni."]}}